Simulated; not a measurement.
{"formula": "Cs4Pa3O10", "space_group": "I4/mmm", "property": "lattice thermal conductivity", "of": {"temperature_K": 600}, "method": {"name": "the phonons' Boltzmann equation with three-phonon, four-phonon and isotope scattering but none by electrons, and wave-like tunnelling between branches, on forces from r²SCAN", "program": "The DFT code, phono3py 4.13 and FourPhonon 1.3, with our own scripts for the force constants", "known_error": "In our test on six metals, against the lattice's part in published calculations that have the electrons' scattering, three came within 15% and three were about 2 to 4 times too high, and four carbides and nitrides that we checked for their high values were 4 to 9 times too high."}, "notes": ["The crystal is taken as perfectly ordered, and any mixing of its elements on one kind of site, as in a solid solution, would usually lower the conductivity, and greatly if their masses differ widely.", "The conductivity is a mean over directions, for the perfect lattice as it is at 0 K, whether or not that survives to this temperature.", "The force constants were fitted to the forces in 68 randomly displaced supercells, without the long-range forces of Born charges, which need a gap.", "In r²SCAN the crystal has no gap, or one of under 0.1 eV. Heat that electrons carry, which is most of a good metal's, is left out, and so is their scattering of phonons. In our test, InAs, InSb and black phosphorus, whose calculated gaps are under 0.1 eV, came within 13% of their measured conductivities. Cu, TiC and θ-TaN came within 15% of the lattice's part in published calculations that have that scattering, but W was 4 times as high. Al was about 2 to 3.5 times as high as published even without it. TiN, HfN, TaC and NbC, which were checked for their high values, were 4 to 9 times as high as published lattice parts.", "The strongest bonds set the cubic forces' share, which says little of a loosely held atom.", "The carriers' medians are weighted by the heat that each mode carries, and that of the free path needn't be the product of the other two. These medians follow whichever modes still carry the heat, so more scattering can raise them.", "The carriers' speed along a direction is only its part that way, and the figures that name no direction are of the mean.", "Branches are counted from the lowest at each wavevector.", "The phonons' mesh has 486 wavevectors, and a listed mode's share of the heat is that of all its equivalent wavevectors together. The modes nearest Γ also stand for the longer waves that the mesh misses, so their shares, and those of the lowest frequencies, depend on the mesh.", "Tunnelling between branches is in the conductivity, and is left out of the shares of the heat and of the medians.", "An element's sites are numbered in the order in which the structure lists them.", "The heat capacity and the diffusivity too are the vibrations' alone.", "The supercells' electrons are smeared by 0.2 eV, which weakens any anomaly that comes from the Fermi surface.", "Pa is taken as one isotope, and the defects that radioactive decay leaves in a real crystal, which lower its conductivity, are left out.", "Wavevectors q are in the reciprocal axes of the conventional cell.", "The vibrations are calculated without spin–orbit coupling, which can shift them with such heavy atoms.", "The remaining notes are on the crystal's structure and ground state.", "Few compounds of Pa have been made, so a missing competing phase is likelier than usual."], "caution": "Some of these results are doubtful; see the notes after them.", "values": {"conductivity_W_per_m_K": 1.7, "conductivity_by_axis_W_per_m_K": {"a": 2.2, "b": 2.2, "c": 0.67}, "isotopically_pure_conductivity_W_per_m_K": 1.7, "conductivity_in_100_nm_grains_W_per_m_K": 1.5, "conductivity_by_axis_within_one_100_nm_grain_W_per_m_K": {"a": 2.0, "b": 2.0, "c": 0.58}, "frequency_below_which_heat_is_carried_in_100_nm_grains_cm-1": {"50%": 81, "90%": 319}, "percent_of_heat_by_the_lowest_three_branches_in_100_nm_grains": 32, "lattice_thermal_diffusivity_mm2_per_s": 0.8, "isochoric_heat_capacity_MJ_per_m3_K": 2.11, "heat_carriers": {"median_free_path_nm": 5.3, "median_speed_km_per_s": 2.3, "median_lifetime_ps": 3.0, "percent_of_heat_capacity_that_carries_half_the_heat": 2.6}, "heat_carriers_along_the_best_direction": {"median_speed_km_per_s": 1.9, "median_lifetime_ps": 2.6, "percent_of_heat_capacity_that_carries_half_the_heat": 1.6}, "heat_carriers_along_the_worst_direction": {"median_speed_km_per_s": 1.2, "median_lifetime_ps": 15, "percent_of_heat_capacity_that_carries_half_the_heat": 0.08}, "frequency_below_which_heat_is_carried_cm-1": {"50%": 62, "90%": 297}, "percent_of_heat_by_frequency_cm-1": {"0 to 100": 61, "100 to 200": 22, "200 to 300": 7, "300 to 400": 3, "400 to 500": 1, "500 to 600": 1, "over 600": 4}, "percent_of_heat_by_branch": {"1": 21, "2": 13, "3": 4, "4": 8, "5": 4, "6": 2, "7 to 51": 48}, "modes_that_carry_the_most_heat": [{"branch": 2, "at": "q = (1/9, 0, 1/3)", "equivalent_wavevectors": 8, "frequency_cm-1": 22, "speed_km_per_s": 2.4, "lifetime_ps": 18, "percent_of_heat": 3.4}, {"branch": 1, "at": "q = (1/9, 0, 0)", "equivalent_wavevectors": 4, "frequency_cm-1": 18, "speed_km_per_s": 2.4, "lifetime_ps": 34, "percent_of_heat": 3.4}, {"branch": 4, "at": "q = (1/9, 0, 1/3)", "equivalent_wavevectors": 8, "frequency_cm-1": 41, "speed_km_per_s": 3.9, "lifetime_ps": 5.9, "percent_of_heat": 2.8}, {"branch": 1, "at": "q = (1/9, 0, 1/3)", "equivalent_wavevectors": 8, "frequency_cm-1": 20, "speed_km_per_s": 2.3, "lifetime_ps": 16, "percent_of_heat": 2.7}, {"branch": 1, "at": "q = (1/9, 0, 2/3)", "equivalent_wavevectors": 8, "frequency_cm-1": 24, "speed_km_per_s": 2.3, "lifetime_ps": 19, "percent_of_heat": 2.4}, {"branch": 2, "at": "q = (1/9, 0, 0)", "equivalent_wavevectors": 4, "frequency_cm-1": 21, "speed_km_per_s": 2.4, "lifetime_ps": 19, "percent_of_heat": 2.1}, {"branch": 4, "at": "q = (1/9, 0, 0)", "equivalent_wavevectors": 4, "frequency_cm-1": 40, "speed_km_per_s": 4.0, "lifetime_ps": 6.1, "percent_of_heat": 1.7}, {"branch": 1, "at": "q = (1/9, 1/9, 1/3)", "equivalent_wavevectors": 8, "frequency_cm-1": 28, "speed_km_per_s": 2.3, "lifetime_ps": 12, "percent_of_heat": 1.6}], "heat_capacity_weighted_anharmonic_linewidth_percent_of_frequency": 6.8, "cubic_forces_at_classical_thermal_displacements_percent_of_harmonic": 29, "four_phonon_percent_of_heat_carrying_phonons_scattering": 13, "tunnelling_percent_of_conductivity": 20}, "structure": {"cell": {"a": 4.44, "c": 32.779}, "sites": [["Cs", "4e", 0, 0, 0.2919], ["Cs", "4e", 0, 0, 0.4319], ["Pa", "2a", 0, 0, 0], ["Pa", "4e", 0, 0, 0.1354], ["O", "4c", 0, 0.5, 0], ["O", "4e", 0, 0, 0.0663], ["O", "4e", 0, 0, 0.1962], ["O", "8g", 0, 0.5, 0.1353]], "relaxed_in": "r²SCAN", "starting_structure": "a calculated one from the Alexandria database"}, "ground_state": {"method": "r²SCAN", "program": "dft", "energy_above_hull_meV_per_atom": 24, "magnetic_order": "none"}, "notes_on_the_results": {"notes": ["The conductivity would be 14% higher without four-phonon scattering, and 1% lower in the relaxation-time approximation.", "Our own correction for the longest sound waves, which phono3py's mesh samples poorly, gives 7% of the conductivity.", "The grains' walls are taken to scatter every phonon. The conductivity in grains includes 0.34 W/(m K) of tunnelling, which was calculated again with the walls' scattering added to the modes' widths. The values by axis within one grain include tunnelling.", "Tunnelling isn't calculated again for the mean values without four-phonon scattering and with one isotope of each element, but is held at 0.33 W/(m K).", "By the fitted force constants, the lowest optical mode at Γ is 35 cm⁻¹, moving the atoms mostly perpendicular to c, with 49% of its kinetic energy on Pa (49% on Pa2), 41% on Cs (31% on Cs1) and 11% on O; and the lowest mode of the waves that double the cell, at the zone-boundary point q = (0, 0, 1), is 12 cm⁻¹, moving the atoms mostly perpendicular to c, with 54% of its kinetic energy on Pa (34% on Pa2 and 20% on Pa1), 34% on Cs (22% on Cs2 and 12% on Cs1) and 12% on O. Under 40 cm⁻¹ the fit can be off by tens of cm⁻¹, and can hide a weak instability. A mode can be low because its atoms are heavy, so these shares needn't show which atom is held most loosely.", "At 600 K its phonons are strongly damped. Heat then also shifts their frequencies, which is left out, and can change the value by a third or more.", "A separate calculation of its harmonic spectrum, by frozen waves, found no imaginary mode at its own wavevectors.", "The remaining notes are on the crystal's structure and ground state.", "By the formula's charges, its anions' p bands have holes, which r²SCAN tends to spread too far. A real crystal would probably trap those, on single anions or between two, and so have a gap.", "Spin–orbit coupling takes the ground state's density of states at the Fermi level from 0.39 to 0.25 per eV per atom."]}, "run_times": {"this_property": ["Drawing of randomly displaced supercells: 1 s on 4 vCPUs (AMD EPYC).", "r²SCAN single point, 72 runs: from 18 s (51 atoms, 24 k-points) to 3.8 min (85 atoms, 24 k-points) on 16 vCPUs, summing to 97 min.", "phono3py and FourPhonon, phonon Boltzmann transport with three-phonon scattering and randomly sampled four-phonon processes, after a fit of force constants to given forces (17 atoms, 486 three-phonon q-points): 5.9 min on 16 vCPUs (AMD EPYC).", "Together these used 27 vCPU-hours."]}}